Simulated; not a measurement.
{"material": "amorphous SiO₂/largely crystalline HfO₂ with an oxide layer of 75% Ta and 25% Ca", "family": "dipole layers between amorphous silica and largely crystalline hafnia", "design": {"dopant": "Ca", "codopant": "Ta", "share": 75}, "added_cations_1e14_per_cm2": {"Ca": 1.81, "Ta": 5.44}, "method": "Learned potentials made this structure. NEP89 quenched the two films, and PET-MAD relaxed them, and then, with every mass set to 25 u, melted the middle of the stack at 5000 K, held it at 3200 K for 4.5 ps, cooled it to 1400 K in 9 ps and then to 100 K, and relaxed it. r²SCAN at 500 eV (PAW, Γ point, dipole correction) then relaxed it for up to 12 steps, towards 0.12 eV/Å. Atoms tagged 0 stayed where the potentials put them, and those tagged 2 moved as one body. The undoped stacks' and crystalline oxides' values were calculated beforehand in the DFT code, with the same PAW files. A threshold shift is the vacuum step of a blank, which is the same stack with a layer of HfO₂, less this stack's.", "check_against_measurements": "This method missed its check: for six elements, differences between mean shifts were 0.32 V off, where 0.25 was allowed and predicting no change gives 0.44. That supports a large change's direction, and not its size. The other quantities are unchecked. No measured shift was compared for Ca.", "limits": "There is no silicon channel, gate metal or fixed charge, and the layer was put at the interface by hand. The potentials have no explicit long-range electrostatics. PET-MAD's energies favour large dipoles more than r²SCAN's do, so it probably exaggerates differences between layers. The slab's free faces can set its gap. The melt's height is fixed by an assumed volume for each oxide, which the added thickness mostly repeats.", "note": "This is one small glass. Its step scatters from glass to glass by 0.6 to 1.2 V, depending on the layer, so only the mean of many is a prediction. A state's shares are as the DFT code divides it among the atoms, and another division would give other shares.", "zero_of_the_shifts": "The blank only adds HfO₂ to HfO₂, which should shift nothing, yet its vacuum step lies 0.26 ± 0.05 V from that of the stack with no layer, for an unknown cause. So the zero of these shifts is unsure by about that much, and those from the blank were mostly more negative than the measured ones.", "threshold_shift_of_all_cells_V": {"mean": -0.268, "standard_error": 0.07, "cells": 128, "mean_from_the_stack_with_no_layer": -0.003}, "r2SCAN": {"vacuum_step_hafnia_less_silica_eV": -1.815, "slab_gap_eV": 3.673, "highest_filled_state_shares": {"O": 0.96, "Si": 0.02, "Hf": 0.01, "Ta": 0.0, "Ca": 0.0}, "lowest_empty_state_shares": {"O": 0.36, "Si": 0.0, "Hf": 0.09, "Ta": 0.54, "Ca": 0.0}, "threshold_shift_V": 0.244, "largest_force_left_eV_per_angstrom": 0.328, "dopants": {"Ca": {"effective_coordination_number": 5.53, "oxygen_bond_angstrom": 2.349, "share_of_its_oxygens_on_Si": 0.08, "share_of_its_oxygens_on_Hf": 0.58}, "Ta": {"effective_coordination_number": 4.9, "oxygen_bond_angstrom": 1.936, "share_of_its_oxygens_on_Si": 0.04, "share_of_its_oxygens_on_Hf": 0.71}}, "Si_O_Si_bridges": 45, "oxygens_on_one_Si": 6, "O_O_bonds": 0}, "structure_from_the_learned_potentials": {"cell_angstrom": [10.5, 10.5, 29.0], "elements": "O Si Si O O Si Si O O Si O O O O O O Si Si O O O O O Si O O O O O Si O O Si Si Si O O O O O Si O Si O O Si O Si O O O O O O Si Si Si O Si O Si O O O O O Si Si Si O O O O O O O Hf O O Hf Hf O Hf O Hf O O Hf O O O Hf O O Hf O Hf O O Hf O O O O Hf O O O Hf Hf O O O Hf O Hf O Hf O O O Hf O Hf O Hf O O O Hf O O Hf O O Hf O Hf O O O Hf O O O O O Ta Ta O O O O O O O O O Ta Ca Ca O O O O O Ta Ta Ta", "tags": "0111011010010010000011001111000001011000110100110100011000110100110110001221211212112121121222211112112222122112222121112112211212111221221121221111111111111111111111111", "positions_angstrom": [[3.617, 1.126, 7.201], [0.231, 1.892, 11.25], [7.637, 0.015, 11.73], [8.318, 0.626, 10.351], [2.63, 7.328, 5.375], [8.463, 4.076, 11.747], [3.045, 1.66, 11.231], [6.095, 4.151, 5.612], [1.48, 5.369, 13.012], [1.507, 3.139, 5.998], [9.418, 0.23, 5.829], [2.003, 8.432, 9.81], [2.141, 4.634, 5.758], [0.182, 6.115, 5.821], [6.125, 2.739, 9.936], [10.441, 2.784, 5.665], [6.279, 2.517, 5.802], [1.749, 6.162, 6.151], [7.219, 9.412, 6.68], [8.988, 1.961, 7.752], [2.838, 0.103, 11.611], [9.464, 2.813, 11.588], [2.459, 2.173, 5.101], [8.832, 9.543, 6.781], [6.94, 3.665, 12.194], [4.326, 8.715, 10.686], [8.477, 7.482, 10.481], [2.322, 8.275, 12.437], [9.32, 8.074, 6.385], [2.61, 7.685, 8.47], [4.846, 8.746, 6.142], [6.202, 2.205, 7.401], [6.778, 5.261, 6.602], [7.211, 7.646, 11.47], [9.443, 6.507, 6.757], [0.143, 1.375, 9.717], [6.576, 1.175, 12.187], [1.699, 2.822, 7.592], [9.465, 6.393, 8.388], [7.808, 2.2, 5.35], [0.008, 5.922, 12.532], [5.977, 6.772, 10.805], [3.26, 8.761, 5.918], [0.102, 6.082, 10.892], [5.09, 1.649, 5.085], [9.194, 1.832, 6.127], [3.093, 1.557, 9.636], [2.812, 9.033, 11.128], [9.324, 9.931, 8.28], [8.41, 4.844, 10.315], [3.969, 6.852, 8.784], [2.619, 8.9, 7.396], [6.53, 4.688, 8.102], [4.906, 0.269, 15.028], [5.959, 2.53, 11.525], [3.077, 2.262, 8.228], [6.088, 8.315, 7.048], [6.265, 6.781, 6.557], [9.27, 6.19, 9.962], [1.699, 2.525, 11.559], [3.602, 1.123, 5.571], [4.356, 2.424, 11.848], [8.343, 5.433, 6.258], [1.749, 6.509, 7.758], [6.821, 9.21, 11.298], [10.429, 7.286, 13.428], [5.746, 3.326, 8.479], [9.26, 0.876, 9.01], [5.059, 7.616, 9.769], [5.972, 8.356, 8.68], [3.092, 10.142, 5.068], [4.138, 3.494, 8.329], [2.29, 9.629, 16.432], [0.146, 7.919, 21.909], [0.195, 9.67, 23.863], [9.077, 1.093, 18.14], [1.561, 9.669, 22.388], [4.023, 9.488, 19.765], [9.366, 7.277, 15.937], [6.81, 2.662, 22.407], [10.406, 8.116, 19.82], [5.398, 0.917, 21.918], [7.774, 2.586, 18.591], [1.254, 0.874, 18.344], [9.402, 4.413, 23.499], [6.555, 0.863, 18.293], [8.254, 9.666, 23.929], [10.431, 4.457, 19.747], [6.545, 2.557, 20.293], [7.921, 4.412, 22.12], [9.887, 8.858, 17.909], [6.81, 6.163, 22.407], [2.996, 9.667, 23.923], [8.256, 6.166, 23.929], [1.561, 2.668, 22.386], [6.466, 9.632, 20.264], [5.36, 7.937, 19.73], [3.926, 4.606, 18.03], [6.561, 6.034, 20.151], [6.813, 9.664, 22.402], [3.904, 2.647, 16.23], [6.756, 2.868, 16.338], [5.44, 2.662, 23.879], [5.394, 4.412, 21.92], [1.56, 6.169, 22.388], [2.676, 7.919, 22.104], [1.261, 6.202, 20.264], [7.924, 7.914, 22.115], [9.4, 7.915, 23.498], [4.953, 4.285, 19.933], [3.999, 6.198, 20.04], [5.396, 7.908, 21.92], [8.254, 2.662, 23.932], [9.402, 0.915, 23.498], [5.44, 6.16, 23.879], [2.445, 9.799, 18.494], [0.144, 4.417, 21.907], [5.19, 0.813, 19.758], [6.512, 8.012, 15.253], [1.927, 1.194, 14.73], [0.197, 2.668, 23.864], [2.055, 7.017, 13.895], [1.182, 2.778, 20.245], [4.143, 4.416, 23.501], [5.439, 9.664, 23.87], [2.583, 6.144, 18.591], [4.033, 2.54, 19.87], [2.678, 0.916, 22.102], [7.075, 7.881, 18.431], [4.143, 7.915, 23.501], [4.352, 7.476, 17.715], [9.24, 6.46, 19.477], [10.37, 1.015, 19.797], [2.674, 4.421, 22.105], [0.196, 6.166, 23.865], [8.002, 9.825, 18.106], [0.149, 0.922, 21.907], [4.144, 0.915, 23.499], [1.3, 9.665, 20.261], [9.208, 2.738, 20.032], [7.927, 0.914, 22.112], [8.385, 8.367, 14.511], [2.997, 2.667, 23.915], [2.997, 6.169, 23.92], [1.515, 7.887, 18.296], [8.807, 4.42, 18.23], [8.356, 10.121, 13.179], [3.453, 0.736, 15.909], [5.134, 7.061, 15.933], [4.816, 5.195, 15.295], [10.47, 9.408, 14.957], [8.002, 9.82, 16.115], [0.168, 0.649, 12.301], [1.576, 6.829, 15.906], [6.314, 4.167, 18.457], [9.195, 9.747, 20.029], [3.853, 7.51, 14.688], [9.495, 1.762, 14.799], [5.285, 3.967, 16.623], [7.206, 1.076, 14.913], [2.452, 2.757, 18.279], [1.241, 4.67, 18.244], [6.583, 5.846, 16.835], [7.581, 7.333, 12.982], [3.885, 0.645, 17.852], [9.202, 4.996, 12.852], [7.579, 5.921, 18.49], [0.211, 0.643, 14.178], [0.408, 8.19, 16.422]]}, "structure_after_r2SCAN": {"cell_angstrom": [10.5, 10.5, 29.0], "elements": "O Si Si O O Si Si O O Si O O O O O O Si Si O O O O O Si O O O O O Si O O Si Si Si O O O O O Si O Si O O Si O Si O O O O O O Si Si Si O Si O Si O O O O O Si Si Si O O O O O O O Hf O O Hf Hf O Hf O Hf O O Hf O O O Hf O O Hf O Hf O O Hf O O O O Hf O O O Hf Hf O O O Hf O Hf O Hf O O O Hf O Hf O Hf O O O Hf O O Hf O O Hf O Hf O O O Hf O O O O O Ta Ta O O O O O O O O O Ta Ca Ca O O O O O Ta Ta Ta", "tags": "0111011010010010000011001111000001011000110100110100011000110100110110001221211212112121121222211112112222122112222121112112211212111221221121221111111111111111111111111", "positions_angstrom": [[3.617, 1.126, 7.201], [0.158, 1.932, 11.203], [7.524, 0.064, 11.611], [8.225, 0.699, 10.278], [2.63, 7.328, 5.375], [8.373, 4.123, 11.746], [2.961, 1.569, 11.224], [6.095, 4.151, 5.612], [1.394, 5.178, 13.07], [1.507, 3.139, 5.998], [9.418, 0.23, 5.829], [1.97, 8.385, 9.812], [2.141, 4.634, 5.758], [0.182, 6.115, 5.821], [6.098, 2.748, 9.932], [10.441, 2.784, 5.665], [6.279, 2.517, 5.802], [1.749, 6.162, 6.151], [7.219, 9.412, 6.68], [8.988, 1.961, 7.752], [2.722, 0.006, 11.628], [9.421, 2.911, 11.498], [2.459, 2.173, 5.101], [8.832, 9.543, 6.781], [6.853, 3.658, 12.202], [4.306, 8.758, 10.625], [8.492, 7.515, 10.491], [2.486, 7.946, 12.368], [9.32, 8.074, 6.385], [2.61, 7.685, 8.47], [4.846, 8.746, 6.142], [6.202, 2.205, 7.401], [6.778, 5.261, 6.602], [7.184, 7.67, 11.417], [9.443, 6.507, 6.757], [0.108, 1.387, 9.684], [6.429, 1.167, 12.112], [1.699, 2.822, 7.592], [9.465, 6.393, 8.388], [7.808, 2.2, 5.35], [-0.002, 5.836, 12.551], [5.958, 6.779, 10.781], [3.26, 8.761, 5.918], [0.062, 6.019, 10.911], [5.09, 1.649, 5.085], [9.194, 1.832, 6.127], [3.064, 1.521, 9.628], [2.792, 8.922, 11.149], [9.324, 9.931, 8.28], [8.295, 4.913, 10.329], [3.969, 6.852, 8.784], [2.619, 8.9, 7.396], [6.53, 4.688, 8.102], [4.221, 0.576, 14.861], [5.853, 2.555, 11.495], [3.077, 2.262, 8.228], [6.088, 8.315, 7.048], [6.265, 6.781, 6.557], [9.249, 6.195, 9.966], [1.645, 2.467, 11.552], [3.602, 1.123, 5.571], [4.26, 2.402, 11.83], [8.343, 5.433, 6.258], [1.749, 6.509, 7.758], [6.774, 9.225, 11.209], [10.564, 7.22, 13.433], [5.746, 3.326, 8.479], [9.237, 0.883, 8.984], [5.042, 7.631, 9.754], [5.972, 8.356, 8.68], [3.092, 10.142, 5.068], [4.138, 3.494, 8.329], [1.563, 9.826, 16.327], [-0.722, 8.184, 21.678], [-0.673, 9.936, 23.633], [8.281, 1.385, 17.912], [0.693, 9.934, 22.158], [3.213, 9.805, 19.621], [8.88, 7.383, 15.758], [5.942, 2.927, 22.177], [9.617, 8.355, 19.582], [4.53, 1.182, 21.688], [6.943, 2.855, 18.366], [0.448, 1.158, 18.126], [8.533, 4.678, 23.269], [5.772, 1.103, 18.06], [7.385, 9.932, 23.698], [9.591, 4.72, 19.522], [5.704, 2.827, 20.052], [7.053, 4.677, 21.89], [9.19, 9.069, 17.64], [5.941, 6.428, 22.176], [2.128, 9.932, 23.693], [7.387, 6.431, 23.698], [0.692, 2.933, 22.156], [5.666, 9.892, 20.024], [4.534, 8.228, 19.518], [3.113, 4.874, 17.738], [5.723, 6.305, 19.918], [5.945, 9.929, 22.172], [3.156, 2.939, 15.96], [5.915, 3.208, 16.068], [4.571, 2.927, 23.649], [4.526, 4.677, 21.69], [0.691, 6.434, 22.158], [1.808, 8.184, 21.874], [0.388, 6.445, 20.026], [7.056, 8.179, 21.885], [8.532, 8.18, 23.268], [4.093, 4.578, 19.691], [3.135, 6.439, 19.77], [4.527, 8.173, 21.69], [7.386, 2.927, 23.702], [8.534, 1.181, 23.267], [4.572, 6.426, 23.649], [1.656, 10.108, 18.348], [-0.724, 4.683, 21.677], [4.383, 1.108, 19.525], [5.926, 8.254, 15.016], [1.17, 1.371, 14.655], [-0.671, 2.933, 23.634], [1.978, 6.881, 13.959], [0.338, 3.044, 20.012], [3.275, 4.681, 23.27], [4.571, 9.93, 23.639], [1.732, 6.372, 18.262], [3.192, 2.827, 19.622], [1.81, 1.182, 21.872], [6.292, 8.134, 18.135], [3.275, 8.18, 23.27], [3.68, 7.854, 17.633], [8.39, 6.728, 19.252], [9.558, 1.298, 19.565], [1.806, 4.686, 21.874], [-0.672, 6.431, 23.635], [7.263, 10.092, 17.911], [-0.719, 1.187, 21.676], [3.276, 1.18, 23.269], [0.447, 9.965, 20.057], [8.358, 3.005, 19.813], [7.058, 1.18, 21.882], [7.83, 8.583, 14.523], [2.129, 2.933, 23.685], [2.129, 6.434, 23.69], [0.793, 8.183, 18.214], [7.97, 4.681, 18.013], [8.219, 10.21, 13.078], [2.736, 0.986, 15.723], [4.511, 7.503, 15.874], [3.833, 5.744, 15.103], [9.844, 9.562, 14.898], [7.307, 10.117, 15.925], [-0.075, 0.684, 12.206], [1.18, 6.909, 16.08], [5.458, 4.435, 18.2], [8.38, 9.988, 19.747], [3.212, 8.284, 14.884], [8.772, 1.97, 14.521], [4.463, 4.331, 16.335], [6.508, 1.38, 14.745], [1.623, 3.024, 18.006], [0.39, 4.899, 18.019], [5.828, 6.044, 16.548], [7.474, 7.406, 12.955], [3.098, 0.955, 17.673], [9.106, 5.034, 12.863], [6.756, 6.185, 18.27], [-0.531, 0.767, 14.019], [-0.092, 8.346, 16.288]]}, "run_times": ["melt and quench of 2 cells with the learned potential PET-MAD, 64 runs (169 atoms): 2,121 to 4,996 s each on 4 vCPUs (AMD EPYC, Intel Xeon).", "r²SCAN relaxation, 128 runs (169 atoms): 104 to 1,045 s each on 16 vCPUs (AMD EPYC, Intel Xeon).", "HSE06 single point, 4 runs (169 atoms): 406 to 755 s each on 16 vCPUs (AMD EPYC)."]}